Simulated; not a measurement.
{"formula": "CaHf4N6", "space_group": "Cmcm", "property": "electric field gradients and quadrupole couplings", "method": {"name": "r²SCAN", "program": "dft", "known_error": "In our tests on 74 crystals, 83 quadrupole couplings of various elements lay typically 10% from the measured ones, and within 25% four times in five, though small ones can be far off."}, "notes": ["The gradients are for atoms at rest. Vzz is the tensor's principal value of largest size. A coupling is the size of eQVzz/h, for the isotope's tabulated quadrupole moment Q (Stone, IAEA, INDC(NDS)-0833, 2021). A site's number counts its element's sites in the structure's order.", "Spin–orbit coupling is left out, which can move the gradients at and beside Hf. In our tests it moved some heavy elements' by next to nothing, and Bi's in Bi₂Se₃ by over half."], "caution": "Some of these results are doubtful; see the notes after them.", "values": {"sites": {"Ca": {"Vzz_1e21_V_per_m2": 3.71, "asymmetry": 0.09, "isotope": "43Ca", "quadrupole_coupling_size_MHz": 3.66, "highest_NQR_line_MHz": 0.783}, "Hf1": {"Vzz_1e21_V_per_m2": 11.4, "asymmetry": 0.52, "isotope": "177Hf", "quadrupole_coupling_size_MHz": 932, "highest_NQR_line_MHz": 194}, "Hf2": {"Vzz_1e21_V_per_m2": -9.45, "asymmetry": 0.91, "isotope": "177Hf", "quadrupole_coupling_size_MHz": 770, "highest_NQR_line_MHz": 150}, "N1": {"Vzz_1e21_V_per_m2": -1.03, "asymmetry": 0.68, "Vzz_axis": "at 49° to its shortest bond (to Hf)", "isotope": "14N", "quadrupole_coupling_size_MHz": 0.509, "highest_NQR_line_MHz": 0.469}, "N2": {"Vzz_1e21_V_per_m2": -1.8, "asymmetry": 0.52, "Vzz_axis": "along c", "isotope": "14N", "quadrupole_coupling_size_MHz": 0.892, "highest_NQR_line_MHz": 0.784}, "N3": {"Vzz_1e21_V_per_m2": 0.26, "asymmetry": 0.81, "Vzz_axis": "along a", "isotope": "14N", "quadrupole_coupling_size_MHz": 0.127, "highest_NQR_line_MHz": 0.121}, "N4": {"Vzz_1e21_V_per_m2": -2.17, "asymmetry": 0.87, "Vzz_axis": "towards a neighbouring Hf", "isotope": "14N", "quadrupole_coupling_size_MHz": 1.07, "highest_NQR_line_MHz": 1.03}}}, "structure": {"cell": {"a": 3.177, "b": 10.59, "c": 16.545}, "sites": [["Ca", "4c", 0, 0.1526, 0.25], ["Hf", "8f", 0, 0.103, 0.641], ["Hf", "8f", 0, 0.3683, 0.5484], ["N", "4a", 0, 0, 0], ["N", "4c", 0, 0.8158, 0.25], ["N", "8f", 0, 0.2659, 0.0791], ["N", "8f", 0, 0.4727, 0.6539]], "relaxed_in": "r²SCAN", "starting_structure": "a calculated one from the Alexandria database"}, "ground_state": {"method": "r²SCAN", "program": "dft", "energy_above_hull_meV_per_atom": 0, "magnetic_order": "none"}, "notes_on_the_results": {"notes": ["By Löwdin's projections, N1's p orbital along the axis of Vzz holds 1.46 electrons, and the two across it 1.43 each on average; N2's p orbital along the axis of Vzz holds 1.44 electrons, and the two across it 1.40 each on average; N4's p orbital along the axis of Vzz holds 1.47 electrons, and the two across it 1.39 each on average. These counts move charge from anions to cations, so they compare only between sites with like neighbours, and to about 0.03 electron. In our tests an imbalance of under 0.2 electron followed the gradient poorly.", "Where the asymmetry is near 1, Vzz's sign and axis say little.", "The remaining notes are on the crystal's structure and ground state.", "At its size, the gap in r²SCAN is typically 20 to 40% too narrow, by our tests, and can be under half the real one."]}, "run_times": {"this_property": ["r²SCAN single point with electric field gradients (22 atoms, 160 k-points): 16 s on 16 vCPUs (AMD EPYC).", "r²SCAN single point (22 atoms, 160 k-points): 19 s on 16 vCPUs (AMD EPYC).", "Together these used 9.3 vCPU-minutes."]}}